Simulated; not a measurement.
{"series": "Cu(cod)* (cod is 1,5-cyclooctadiene, C8H12), on the clean faces of conductors", "what_changes": "the face", "about": "These values are gathered from the members' own records, and the series may have further members that aren't given here. A pair of members is compared in the methods that have both. The methods disagree on it if two put it in opposite orders, each by more than any stated margin, and it's otherwise too close to tell if one is within that margin. Signs are counted likewise. A percentage is null where the mean size is within the margin. Agreement between methods doesn't show that they're right.", "quantities": [{"quantity": "the energy of Cu(solid) + 8 CH4(g) → Cu(cod)* + 10 H2(g), in eV", "methods_and_checks": ["Plane-wave PAW DFT. rev-vdW-DF2 made the structures and vibrations, from starts that learned potentials proposed, and r²SCAN+rVV10, optB88-vdW and RPBE are single points on those structures. optB88-vdW is close kin to rev-vdW-DF2, so their agreement shows little, and RPBE has no dispersion, so it binds large fragments too weakly. A star marks what is adsorbed. Each fragment is alone in its cell on a clean face, where a film that grows is crowded and rough. Energies are electronic, with no zero-point energy unless they say so. Against 9 binding energies of H, O and small molecules on Ru, Rh and Ir, derived from measurements, the mean absolute error was 0.33 eV (29% of the mean size) in rev-vdW-DF2, 0.49 (43%) in r²SCAN+rVV10, 0.33 (29%) in optB88-vdW and 0.29 (25%) in RPBE. In rev-vdW-DF2, all of them were too strong. RPBE's error is mostly that of NH₃ and two alkanes, which it binds too weakly or not at all. In rev-vdW-DF2, 7 differences between them of over 0.2 eV (0.61 on average) were 25% off, and 100% had the right sign. So rev-vdW-DF2 missed our pass mark (0.2 eV and 25%, with differences under 50% off and 85% right in sign). Trends between faces are barely tested. No measured case had a halogen, a precursor or a large ligand, or was on Mo or a compound. In all 26 whole reactions that were checked against tabulated enthalpies (of metal halides, carbonyls and RuO₄), all four methods put the way from the gaseous precursor to the film too far uphill, by a mean 1.6 to 1.9 eV a molecule (47% to 57% of the mean size). Their spread doesn't show this error, and how it's shared among the steps is unknown."], "members": [{"member": "Cu(111)", "rev-vdW-DF2": 7.43, "r²SCAN+rVV10": 8.24, "optB88-vdW": 7.27, "RPBE": 9.55}, {"member": "η₂-CuAl(001)", "rev-vdW-DF2": 7.22, "r²SCAN+rVV10": 8.08, "optB88-vdW": 7.17, "RPBE": 9.63}, {"member": "θ-CuAl₂(001)", "rev-vdW-DF2": 7.16, "r²SCAN+rVV10": 7.97, "optB88-vdW": 7.07, "RPBE": 9.48}, {"member": "θ-CuAl₂(101)", "rev-vdW-DF2": 7.47, "r²SCAN+rVV10": 8.36, "optB88-vdW": 7.38, "RPBE": 9.52}], "agreement": {"margin": 0.05, "all methods but RPBE": {"on_each_member's_sign": {"agree": 4, "disagree": 0}, "on_each_pair's_order": {"agree": 5, "disagree": 0, "too_close_to_tell": 1}}, "all methods": {"on_each_member's_sign": {"agree": 4, "disagree": 0}, "on_each_pair's_order": {"agree": 2, "disagree": 2, "too_close_to_tell": 2}}, "r²SCAN+rVV10 against rev-vdW-DF2": {"on_each_member's_sign": {"agree": 4, "disagree": 0}, "on_each_pair's_order": {"agree": 5, "disagree": 0, "too_close_to_tell": 1}, "mean_difference": 0.843, "mean_absolute_difference_as_percent_of_the_mean_size": 11.5, "mean_absolute_difference_in_changes_between_members_as_percent_of_their_mean_size": 25.4}, "optB88-vdW against rev-vdW-DF2": {"on_each_member's_sign": {"agree": 4, "disagree": 0}, "on_each_pair's_order": {"agree": 5, "disagree": 0, "too_close_to_tell": 1}, "mean_difference": -0.0975, "mean_absolute_difference_as_percent_of_the_mean_size": 1.3, "mean_absolute_difference_in_changes_between_members_as_percent_of_their_mean_size": 28.9}, "RPBE against rev-vdW-DF2": {"on_each_member's_sign": {"agree": 4, "disagree": 0}, "on_each_pair's_order": {"agree": 2, "disagree": 2, "too_close_to_tell": 2}, "mean_difference": 2.23, "mean_absolute_difference_as_percent_of_the_mean_size": 30.4, "mean_absolute_difference_in_changes_between_members_as_percent_of_their_mean_size": 112.3}}}]}